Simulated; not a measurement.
{"formula": "Sr3CoSb2O9", "space_group": "C2/m", "property": "phonon spectrum", "method": {"name": "harmonic phonons by finite displacements in r²SCAN+U", "program": "Our DFT code for the forces and phonopy 4.13 for the interpolation, with our own scripts for the force constants and sums", "known_error": "In our tests of r²SCAN, 11 of 136 crystals with a measured structure had an imaginary mode, and in 7 crystals whose lowest mode was at 20i to 73i cm⁻¹, VASP's lay within 9 cm⁻¹ of it."}, "notes": ["The force constants are from frozen waves at 6 distinct wavevectors, on a superlattice that is at least 11 Å across.", "Its magnetic state has less symmetry than its space group, as has any distortion that comes with it, which can split modes, and where it makes two kinds of one named point, the softer is listed.", "The LO–TO splitting is from Born charges and ε∞ found by perturbation theory in our DFT code with PBEsol+U, on the crystal as relaxed in PBEsol+U, with a U of 3.32 eV on Co, so the longitudinal modes and the highest frequency are less sure than the rest.", "The zone's boundary is listed only where a wave doubles the cell.", "The dispersion's lines are in the reciprocal axes of the conventional cell, and run from Γ up to the wave that doubles the primitive cell. A point with * is interpolated, which is least sure for the lowest branches, and can make a real mode imaginary. At ζ = 0 the longitudinal modes have their shift for that direction.", "A negative frequency is an imaginary one.", "Wavevectors q are in the reciprocal axes of the conventional cell.", "The values leave out spin–orbit coupling.", "The remaining notes are on the crystal's structure and ground state.", "In our tests on oxides, the gap in r²SCAN with a U missed measured ones by 0.5 eV on average, and was about as often too wide as too narrow.", "r²SCAN+U can choose the wrong magnetic order, or give one to a crystal that really has none.", "With a U, an order of the d orbitals can distort a crystal far more than it really does."], "caution": "Some of these results are doubtful; see the notes after them.", "values": {"has_imaginary_modes": true, "most_imaginary_frequency_cm-1": -67, "most_imaginary_at": "q = (0, 0, 1/2)", "highest_frequency_cm-1": 768, "optical_frequencies_at_gamma_cm-1": [-60, -50, 84, 87, 88, 93, 94, 99, 105, 105, 106, 114, 114, 115, 129, 135, 138, 144, 144, 148, 156, 161, 164, 169, 175, 180, 181, 184, 186, 196, 197, 198, 200, 211, 218, 220, 229, 235, 236, 237, 243, 257, 266, 267, 267, 285, 286, 299, 300, 300, 304, 312, 314, 316, 323, 335, 341, 342, 348, 350, 363, 365, 384, 387, 413, 431, 432, 441, 444, 543, 554, 573, 597, 603, 611, 625, 643, 644, 658, 663, 671, 671, 733, 736, 736, 741, 767], "frequencies_at_zone_boundary_cm-1": {"q = (0, 0, 1/2)": [-67, 61, 66, 84, 87, 88, 98, 100, 103, 107, 109, 110, 114, 116, 119, 126, 126, 128, 133, 136, 142, 147, 148, 150, 155, 158, 162, 169, 175, 182, 184, 184, 194, 198, 209, 219, 225, 225, 227, 234, 239, 248, 249, 253, 257, 261, 272, 275, 282, 289, 292, 296, 302, 306, 314, 320, 324, 325, 333, 345, 351, 366, 374, 380, 386, 390, 415, 424, 426, 432, 438, 448, 547, 567, 570, 610, 623, 624, 635, 644, 656, 664, 670, 671, 708, 728, 732, 740, 743, 764], "q = (1, 0, 1/2)": [-58, 47, 66, 85, 88, 88, 90, 101, 103, 108, 109, 112, 116, 117, 118, 128, 128, 129, 133, 134, 136, 142, 148, 154, 159, 161, 164, 169, 170, 171, 187, 189, 196, 206, 211, 217, 218, 223, 229, 238, 242, 249, 250, 252, 258, 258, 267, 272, 282, 290, 294, 295, 297, 306, 317, 322, 324, 327, 335, 342, 351, 366, 372, 379, 386, 389, 420, 423, 423, 435, 439, 446, 542, 568, 578, 608, 621, 623, 632, 644, 654, 665, 669, 671, 712, 726, 733, 739, 742, 765], "q = (1, 0, 0)": [48, 49, 57, 61, 63, 75, 78, 91, 92, 95, 98, 103, 104, 108, 112, 116, 127, 128, 131, 131, 135, 139, 142, 144, 149, 150, 155, 164, 164, 164, 171, 199, 202, 209, 210, 214, 221, 223, 224, 234, 238, 242, 246, 258, 261, 263, 266, 269, 286, 290, 291, 298, 300, 303, 306, 307, 316, 323, 330, 342, 351, 357, 369, 382, 388, 397, 408, 413, 429, 431, 442, 448, 551, 555, 566, 574, 596, 624, 643, 644, 657, 664, 670, 673, 710, 730, 735, 746, 751, 768], "q = (1/2, 1/2, 0)": [60, 64, 68, 69, 77, 82, 87, 96, 99, 100, 103, 105, 110, 112, 113, 117, 122, 126, 131, 133, 138, 140, 145, 147, 150, 152, 164, 165, 171, 174, 174, 186, 199, 204, 206, 207, 215, 220, 222, 230, 237, 238, 240, 246, 249, 253, 254, 263, 277, 287, 289, 296, 304, 306, 311, 325, 327, 332, 338, 346, 354, 356, 365, 376, 380, 381, 419, 422, 433, 434, 436, 446, 557, 562, 580, 602, 611, 612, 616, 623, 640, 649, 650, 662, 727, 742, 746, 753, 754, 766], "q = (1/2, 1/2, 1/2)": [75, 78, 87, 89, 92, 93, 93, 96, 99, 101, 105, 111, 111, 112, 115, 119, 122, 124, 136, 139, 151, 153, 155, 160, 163, 164, 166, 166, 173, 179, 188, 196, 201, 203, 208, 211, 217, 219, 221, 229, 235, 236, 240, 245, 247, 249, 259, 267, 276, 282, 287, 297, 304, 320, 325, 332, 336, 338, 341, 343, 358, 359, 362, 368, 369, 381, 427, 430, 432, 432, 434, 444, 577, 582, 596, 599, 610, 612, 622, 627, 634, 642, 656, 663, 730, 738, 740, 747, 751, 763]}, "dispersion_cm-1": {"(ζ, 0, 0)": {"ζ = 0": [-60, -50, 0, 0, 0, 84, 87, 88, 93, 94, 99, 105, 105, 106, 114, 114, 115, 130, 138, 144, 144, 148, 156, 159, 161, 164, 171, 175, 180, 181, 184, 186, 196, 198, 200, 200, 211, 218, 220, 229, 236, 236, 243, 254, 257, 267, 267, 271, 285, 286, 300, 300, 304, 305, 311, 314, 323, 331, 341, 342, 348, 350, 357, 365, 384, 387, 413, 415, 431, 432, 441, 444, 543, 554, 573, 597, 604, 611, 625, 644, 644, 662, 671, 671, 725, 733, 736, 738, 746, 767], "ζ = 1/2*": [-34, -24, 32, 41, 61, 77, 78, 87, 94, 95, 96, 98, 106, 111, 111, 118, 122, 129, 130, 138, 142, 146, 149, 152, 156, 162, 164, 167, 169, 169, 172, 196, 198, 206, 207, 210, 215, 220, 224, 228, 238, 243, 244, 257, 258, 262, 267, 270, 286, 287, 296, 299, 302, 303, 310, 312, 319, 330, 331, 342, 350, 354, 361, 379, 385, 390, 411, 421, 422, 432, 443, 446, 547, 560, 563, 580, 611, 612, 638, 644, 648, 662, 670, 672, 722, 728, 734, 744, 748, 768], "ζ = 1": [48, 49, 57, 61, 63, 75, 78, 91, 92, 95, 98, 103, 104, 108, 112, 116, 127, 128, 131, 131, 135, 139, 142, 144, 149, 150, 155, 164, 164, 164, 171, 199, 202, 209, 210, 214, 221, 223, 224, 234, 238, 242, 246, 258, 261, 263, 266, 269, 286, 290, 291, 298, 300, 303, 306, 307, 316, 323, 330, 342, 351, 357, 369, 382, 388, 397, 408, 413, 429, 431, 442, 448, 551, 555, 566, 574, 596, 624, 643, 644, 657, 664, 670, 673, 710, 730, 735, 746, 751, 768]}, "(0, ζ, 0)": {"ζ = 0": [-60, -50, 0, 0, 0, 84, 87, 88, 93, 96, 99, 105, 105, 106, 114, 114, 115, 129, 135, 138, 144, 144, 148, 156, 161, 169, 175, 175, 180, 181, 184, 188, 195, 197, 198, 200, 211, 220, 229, 235, 235, 237, 239, 243, 257, 266, 267, 273, 285, 287, 299, 300, 304, 311, 314, 316, 323, 329, 335, 341, 348, 350, 363, 365, 384, 387, 413, 422, 431, 432, 443, 444, 543, 554, 573, 597, 603, 611, 625, 643, 652, 658, 663, 671, 733, 736, 736, 740, 741, 767], "ζ = 1/2*": [56, 64, 66, 72, 77, 85, 87, 94, 97, 99, 102, 106, 107, 113, 115, 121, 121, 125, 127, 130, 137, 141, 145, 148, 150, 157, 164, 169, 169, 174, 181, 182, 186, 205, 208, 209, 215, 221, 222, 231, 236, 239, 240, 245, 249, 252, 255, 264, 278, 284, 291, 296, 301, 308, 312, 322, 327, 337, 339, 342, 355, 356, 363, 377, 380, 383, 418, 423, 434, 434, 436, 445, 552, 571, 581, 596, 602, 616, 623, 627, 633, 644, 658, 664, 724, 743, 746, 753, 754, 766], "ζ = 1": [48, 49, 57, 61, 63, 75, 78, 91, 92, 95, 98, 103, 104, 108, 112, 116, 127, 128, 131, 131, 135, 139, 142, 144, 149, 150, 155, 164, 164, 164, 171, 199, 202, 209, 210, 214, 221, 223, 224, 234, 238, 242, 246, 258, 261, 263, 266, 269, 286, 290, 291, 298, 300, 303, 306, 307, 316, 323, 330, 342, 351, 357, 369, 382, 388, 397, 408, 413, 429, 431, 442, 448, 551, 555, 566, 574, 596, 624, 643, 644, 657, 664, 670, 673, 710, 730, 735, 746, 751, 768]}, "(0, 0, ζ)": {"ζ = 0": [-60, -50, 0, 0, 0, 85, 87, 88, 93, 94, 99, 105, 106, 107, 114, 114, 115, 131, 138, 144, 144, 148, 155, 156, 161, 164, 170, 175, 180, 183, 184, 186, 196, 198, 199, 200, 211, 218, 220, 230, 236, 237, 243, 251, 258, 267, 267, 272, 285, 286, 300, 300, 303, 304, 311, 315, 323, 335, 341, 342, 345, 350, 362, 365, 384, 387, 411, 413, 431, 434, 441, 444, 543, 554, 573, 599, 603, 611, 625, 644, 647, 658, 671, 671, 730, 733, 736, 737, 744, 767], "ζ = 1/4*": [-49, 51, 52, 64, 74, 87, 90, 95, 96, 97, 101, 110, 110, 111, 112, 116, 126, 131, 133, 134, 142, 143, 145, 155, 157, 157, 161, 162, 166, 169, 181, 194, 205, 205, 214, 218, 220, 228, 229, 231, 237, 241, 245, 248, 258, 265, 268, 278, 279, 286, 288, 299, 306, 307, 310, 317, 323, 330, 332, 350, 352, 358, 360, 374, 380, 399, 407, 421, 426, 437, 437, 446, 548, 564, 585, 590, 594, 621, 633, 644, 657, 661, 670, 671, 725, 730, 733, 738, 740, 766], "ζ = 1/2": [-67, 61, 66, 84, 87, 88, 98, 100, 103, 107, 109, 110, 114, 116, 119, 126, 126, 128, 133, 136, 142, 147, 148, 150, 155, 158, 162, 169, 175, 182, 184, 184, 194, 198, 209, 219, 225, 225, 227, 234, 239, 248, 249, 253, 257, 261, 272, 275, 282, 289, 292, 296, 302, 306, 314, 320, 324, 325, 333, 345, 351, 366, 374, 380, 386, 390, 415, 424, 426, 432, 438, 448, 547, 567, 570, 610, 623, 624, 635, 644, 656, 664, 670, 671, 708, 728, 732, 740, 743, 764]}}, "density_of_states": {"bin_width_cm-1": 40, "percent_of_modes": [0, 4, 13, 10, 9, 9, 8, 7, 7, 5, 5, 1, 0, 1, 3, 5, 4, 0, 5, 1], "percent_imaginary": 0.5}, "mean_frequency_cm-1": null, "zero_point_energy_meV_per_atom": null, "vibrational_entropy_J_per_K_mol_atoms": null, "isochoric_heat_capacity_J_per_K_mol_atoms": null}, "structure": {"cell": {"a": 17.753, "b": 8.124, "c": 5.617, "beta": 108.32}, "sites": [["Sr", "4g", 0, 0.2325, 0], ["Sr", "8j", 0.1732, 0.2422, 0.6749], ["Co", "4i", 0.1668, 0, 0.1674], ["Sb", "2c", 0, 0, 0.5], ["Sb", "2d", 0, 0.5, 0.5], ["Sb", "4i", 0.3345, 0, 0.8332], ["O", "4h", 0, 0.2559, 0.5], ["O", "4i", 0.0668, 0, 0.8474], ["O", "4i", 0.0942, 0, 0.3942], ["O", "4i", 0.2415, 0, 0.9499], ["O", "4i", 0.2681, 0, 0.4824], ["O", "4i", 0.4022, 0, 0.2111], ["O", "4i", 0.4379, 0, 0.7392], ["O", "8j", 0.1606, 0.2611, 0.1577]], "relaxed_in": "r²SCAN+U (U = 2.3 eV on Co)", "starting_structure": "a calculated one from the Materials Project"}, "ground_state": {"method": "r²SCAN+U", "program": "our DFT code", "energy_above_hull_meV_per_atom": 0, "magnetic_order": "antiferromagnetic"}, "notes_on_the_results": {"notes": ["There are imaginary modes at 3 of the 6 wavevectors that were calculated. The lowest calculated mode is 67i cm⁻¹ at q = (0, 0, 1/2). It has 84% of its kinetic energy on O and 16% on Sr. O moves furthest. So the crystal would distort at 0 K, unless zero-point motion prevents it. Heat can make such a structure stable, which harmonic phonons can't show.", "The optical frequencies at Γ are without the shift of the longitudinal modes, which takes none above the highest.", "The sums over the modes don't count as values, since they need every mode to be real. With every imaginary mode, which is 0.5% of all, taken as a real one of the same size, the sums over the zone give a mean frequency of 312 cm⁻¹, a zero-point energy of 58.0 meV per atom, and at 298 K an entropy of 23.2 and a heat capacity of 20.1 J/(K·mol of atoms). The lowest gap in the spectrum runs from 448 to 542 cm⁻¹.", "The forces are those of its calculated antiferromagnetic order at 0 K.", "Its d or f orbitals are ordered, and how its modes split depends on which of their states the search found.", "The remaining notes are on the crystal's structure and ground state.", "The crystal's relaxation began in space group Immm with 30 atoms in the primitive cell, and didn't keep that symmetry."]}, "run_times": {"this_property": ["Our DFT code, r²SCAN+U single point, 417 runs (spin-polarised): from 60 s (60 atoms, 36 k-points) to 16 min (120 atoms, 18 k-points) on 16 vCPUs, summing to 32 h.", "Our DFT code, PBEsol+U single point, 2 runs (60 atoms, 15 k-points, spin-polarised): 37 to 40 s each on 16 vCPUs (Intel Xeon).", "Our DFT code, PBEsol+U search for the lowest filling of the orbitals (60 atoms, 6 k-points, spin-polarised, light settings): 8.6 min on 16 vCPUs (Intel Xeon).", "Our DFT code, PBEsol+U relaxation, 2 runs (60 atoms, spin-polarised): 1.8 min (15 k-points, 6 steps) and 1.9 min (60 k-points, 2 steps) on 16 vCPUs (Intel Xeon).", "Our DFT code, PBEsol+U single point with band energies, 3 runs (60 atoms, 60 k-points, spin-polarised): from 2.4 min (bands at 15 k-points) to 3.0 min (bands at 20 k-points) on 16 vCPUs (Intel Xeon), summing to 8.3 min.", "Our DFT code, PBEsol+U DFPT permittivity and Born charges with their ground state (60 atoms, 36 k-points, 128-point k-mesh for the field's response in a reduced basis, spin-polarised): 43 min on 32 vCPUs (Intel Xeon).", "phonopy, phonon spectrum and thermal properties from given force constants (30 atoms): 14 s on 4 vCPUs (AMD EPYC).", "phonopy, phonon density of states from given force constants (30 atoms): 6 s on 4 vCPUs (AMD EPYC).", "phonopy, phonon dispersion from given force constants (30 atoms): 3 s on 4 vCPUs (AMD EPYC).", "Together these used 535 vCPU-hours."]}}